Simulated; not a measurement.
{"material": "amorphous SiO₂/largely crystalline HfO₂ with an oxide layer of 75% Mo and 25% Pb", "family": "dipole layers between amorphous silica and largely crystalline hafnia", "design": {"dopant": "Mo", "codopant": "Pb", "share": 25}, "added_cations_1e14_per_cm2": {"Mo": 5.44, "Pb": 1.81}, "method": "Learned potentials made this structure. NEP89 quenched the two films, and PET-MAD relaxed them, and then, with every mass set to 25 u, melted the middle of the stack at 5000 K, held it at 3200 K for 4.5 ps, cooled it to 1400 K in 9 ps and then to 100 K, and relaxed it. r²SCAN at 500 eV (PAW, Γ point, dipole correction) then relaxed it for up to 12 steps, towards 0.12 eV/Å. Atoms tagged 0 stayed where the potentials put them, and those tagged 2 moved as one body. The undoped stacks' and crystalline oxides' values were calculated beforehand in the DFT code, with the same PAW files. A threshold shift is the vacuum step of a blank, which is the same stack with a layer of HfO₂, less this stack's.", "check_against_measurements": "This method missed its check: for six elements, differences between mean shifts were 0.32 V off, where 0.25 was allowed and predicting no change gives 0.44. That supports a large change's direction, and not its size. The other quantities are unchecked. No measured shift was compared for Mo. No measured shift was compared for Pb.", "limits": "There is no silicon channel, gate metal or fixed charge, and the layer was put at the interface by hand. The potentials have no explicit long-range electrostatics. PET-MAD's energies favour large dipoles more than r²SCAN's do, so it probably exaggerates differences between layers. The slab's free faces can set its gap. The melt's height is fixed by an assumed volume for each oxide, which the added thickness mostly repeats.", "note": "This is one small glass. Its step scatters from glass to glass by 0.6 to 1.2 V, depending on the layer, so only the mean of many is a prediction. A state's shares are as the DFT code divides it among the atoms, and another division would give other shares.", "zero_of_the_shifts": "The blank only adds HfO₂ to HfO₂, which should shift nothing, yet its vacuum step lies 0.26 ± 0.05 V from that of the stack with no layer, for an unknown cause. So the zero of these shifts is unsure by about that much, and those from the blank were mostly more negative than the measured ones.", "threshold_shift_of_all_cells_V": {"mean": -0.467, "standard_error": 0.072, "cells": 124, "mean_from_the_stack_with_no_layer": -0.209}, "r2SCAN": {"vacuum_step_hafnia_less_silica_eV": -0.367, "slab_gap_eV": 1.86, "highest_filled_state_shares": {"Si": 0.0, "O": 0.95, "Hf": 0.05, "Mo": 0.0, "Pb": 0.0}, "lowest_empty_state_shares": {"Si": 0.01, "O": 0.37, "Hf": 0.01, "Mo": 0.6, "Pb": 0.0}, "threshold_shift_V": -1.486, "largest_force_left_eV_per_angstrom": 0.115, "dopants": {"Mo": {"effective_coordination_number": 3.88, "oxygen_bond_angstrom": 1.773, "share_of_its_oxygens_on_Si": 0.25, "share_of_its_oxygens_on_Hf": 0.25}, "Pb": {"effective_coordination_number": 5.06, "oxygen_bond_angstrom": 2.495, "share_of_its_oxygens_on_Si": 0.0, "share_of_its_oxygens_on_Hf": 0.58}}, "Si_O_Si_bridges": 45, "oxygens_on_one_Si": 6, "O_O_bonds": 0}, "structure_from_the_learned_potentials": {"cell_angstrom": [10.5, 10.5, 30.0], "elements": "Si Si Si O O O O O Si O O O O O O O O O Si O Si O O O Si O O O O O Si O Si O O Si Si O Si Si Si O O O Si O O O Si O O Si O Si Si O O O O O O O O Si O O O Si Si O Si Si Hf O O Hf Hf O Hf O O O O O O Hf O Hf O Hf Hf O O Hf Hf O O O O Hf O O Hf O O O O Hf Hf Hf O Hf O O O O O Hf O O O O O Hf O Hf Hf O Hf O O O Hf O Hf O O O O O Hf O O O O O O O O Mo O O O O O O Mo O O Mo Mo Pb O O O Mo Pb Mo O O O O", "tags": "1010001100100101101101001010101101011000111101100110110100011001010110001221222122211212222212121222111211211122111121211121212211112222212111211111111111111111111111111111", "positions_angstrom": [[5.02, 9.361, 10.486], [5.356, 6.507, 5.67], [5.5, 1.551, 9.001], [4.18, 5.397, 5.509], [1.628, 4.806, 5.438], [1.114, 8.47, 7.604], [4.67, 2.476, 10.022], [4.519, 4.059, 12.053], [8.049, 5.33, 5.882], [6.78, 2.412, 8.335], [0.03, 1.473, 12.902], [6.089, 2.103, 5.818], [2.906, 4.525, 7.734], [2.294, 2.546, 12.076], [0.042, 10.028, 5.806], [9.288, 3.675, 11.64], [3.153, 7.862, 17.252], [6.75, 5.894, 5.077], [3.395, 5.49, 8.928], [5.247, 8.937, 12.051], [1.043, 8.726, 6.012], [5.501, 8.099, 9.578], [2.514, 9.02, 5.453], [9.442, 9.755, 8.138], [0.049, 2.046, 9.247], [4.476, 9.098, 7.356], [3.416, 9.493, 10.275], [7.927, 3.803, 6.39], [1.903, 10.298, 12.203], [8.487, 1.21, 6.587], [10.045, 4.546, 10.513], [0.889, 1.21, 10.342], [0.017, 8.71, 8.762], [0.201, 5.804, 11.274], [3.513, 2.834, 5.796], [1.31, 1.283, 11.9], [8.184, 2.648, 11.022], [0.571, 7.324, 5.352], [4.574, 1.642, 6.17], [4.758, 7.742, 8.19], [5.254, 3.846, 10.628], [8.953, 1.988, 9.711], [5.782, 0.18, 9.875], [6.84, 3.546, 10.828], [0.358, 5.767, 5.791], [0.489, 3.592, 9.561], [0.773, 9.124, 10.106], [5.62, 6.753, 7.253], [9.351, 6.058, 8.316], [2.422, 5.474, 10.188], [8.911, 5.029, 9.458], [4.083, 9.208, 5.776], [4.855, 5.039, 9.572], [1.77, 6.101, 11.513], [9.804, 0.37, 7.01], [9.665, 7.407, 9.115], [4.896, 7.964, 5.051], [0.142, 5.61, 7.412], [4.504, 1.344, 7.774], [7.932, 1.486, 12.131], [2.275, 5.202, 12.752], [0.369, 1.413, 7.714], [4.37, 0.25, 5.352], [3.083, 3.789, 12.762], [9.456, 5.36, 5.055], [2.12, 7.657, 11.758], [3.315, 7.041, 8.357], [2.052, 9.134, 11.075], [4.974, 8.772, 13.646], [8.207, 6.273, 7.202], [3.06, 4.377, 6.11], [7.349, 2.369, 6.799], [6.546, 7.618, 19.532], [10.046, 5.252, 24.893], [6.549, 8.059, 24.948], [8.298, 10.157, 20.822], [1.299, 9.21, 24.517], [10.048, 0.002, 24.894], [8.296, 3.959, 24.522], [8.907, 7.243, 15.888], [1.298, 7.74, 23.127], [1.296, 5.216, 22.935], [3.046, 5.252, 24.888], [8.597, 10.081, 16.799], [6.943, 2.077, 17.316], [3.048, 1.376, 23.418], [6.505, 7.421, 17.341], [8.299, 9.209, 24.521], [6.544, 2.809, 24.949], [6.546, 1.373, 23.424], [1.297, 3.96, 24.516], [8.295, 2.488, 23.135], [1.239, 3.597, 19.268], [3.048, 6.626, 23.418], [8.301, 4.933, 20.804], [4.806, 10.465, 22.936], [6.553, 6.37, 21.207], [3.048, 8.062, 24.944], [4.803, 5.216, 22.937], [4.798, 3.96, 24.519], [1.358, 1.091, 19.421], [2.985, 6.392, 21.165], [1.332, 10.185, 20.829], [8.298, 7.739, 23.132], [6.559, 9.076, 21.038], [8.4, 6.252, 19.277], [8.296, 5.213, 22.938], [3.091, 7.679, 19.503], [10.028, 7.649, 19.724], [3.044, 2.345, 19.564], [4.8, 7.74, 23.13], [10.045, 1.374, 23.421], [3.068, 9.078, 21.02], [10.074, 3.882, 21.13], [10.086, 2.042, 17.617], [6.537, 3.826, 21.056], [8.297, 10.464, 22.939], [6.559, 2.339, 19.625], [6.547, 5.25, 24.896], [9.991, 1.102, 21.272], [4.781, 6.281, 19.245], [1.26, 8.738, 19.315], [1.296, 10.465, 22.934], [10.141, 2.392, 19.701], [10.05, 8.061, 24.944], [4.802, 10.204, 20.804], [4.801, 9.21, 24.519], [1.295, 2.489, 23.127], [1.305, 4.995, 20.765], [4.801, 1.117, 19.375], [6.633, 1.106, 21.246], [10.088, 6.389, 21.294], [6.549, 6.623, 23.422], [4.798, 2.49, 23.129], [10.047, 6.625, 23.42], [6.548, 10.5, 24.897], [3.049, 0.002, 24.887], [6.763, 5.691, 15.221], [3.045, 2.812, 24.942], [4.817, 8.777, 19.293], [4.818, 4.979, 20.77], [3.073, 1.099, 21.296], [10.048, 2.811, 24.946], [10.044, 9.09, 21.153], [9.099, 9.827, 13.79], [3.084, 3.848, 20.954], [8.316, 0.95, 19.182], [1.85, 1.139, 15.423], [4.436, 10.234, 14.158], [8.915, 0.98, 13.687], [8.332, 8.739, 19.299], [5.603, 10.159, 16.751], [3.256, 3.43, 14.301], [3.838, 7.727, 14.216], [2.979, 2.723, 17.492], [4.709, 2.195, 15.773], [5.474, 0.657, 15.395], [0.966, 3.74, 15.83], [6.377, 8.419, 14.404], [2.377, 2.696, 15.805], [8.565, 1.231, 17.17], [10.415, 5.304, 17.136], [9.1, 1.794, 15.282], [1.237, 6.756, 15.606], [4.927, 3.585, 19.164], [2.944, 7.004, 15.748], [5.448, 4.236, 16.964], [7.195, 7.283, 15.724], [8.336, 3.466, 19.332], [6.985, 0.861, 14.489], [1.11, 6.25, 19.102], [3.575, 5.426, 16.089]]}, "structure_after_r2SCAN": {"cell_angstrom": [10.5, 10.5, 30.0], "elements": "Si Si Si O O O O O Si O O O O O O O O O Si O Si O O O Si O O O O O Si O Si O O Si Si O Si Si Si O O O Si O O O Si O O Si O Si Si O O O O O O O O Si O O O Si Si O Si Si Hf O O Hf Hf O Hf O O O O O O Hf O Hf O Hf Hf O O Hf Hf O O O O Hf O O Hf O O O O Hf Hf Hf O Hf O O O O O Hf O O O O O Hf O Hf Hf O Hf O O O Hf O Hf O O O O O Hf O O O O O O O O Mo O O O O O O Mo O O Mo Mo Pb O O O Mo Pb Mo O O O O", "tags": "1010001100100101101101001010101101011000111101100110110100011001010110001221222122211212222212121222111211211122111121211121212211112222212111211111111111111111111111111111", "positions_angstrom": [[5.082, 9.375, 10.467], [5.356, 6.507, 5.67], [5.509, 1.553, 8.995], [4.18, 5.397, 5.509], [1.628, 4.806, 5.438], [1.114, 8.47, 7.604], [4.716, 2.493, 10.028], [4.667, 4.221, 11.959], [8.049, 5.33, 5.882], [6.78, 2.412, 8.335], [0.273, 1.676, 12.845], [6.089, 2.103, 5.818], [2.906, 4.525, 7.734], [2.588, 2.538, 12.077], [0.042, 10.028, 5.806], [9.358, 3.713, 11.629], [3.782, 8.112, 17.286], [6.75, 5.894, 5.077], [3.453, 5.48, 8.912], [5.408, 9.039, 12.022], [1.043, 8.726, 6.012], [5.525, 8.094, 9.564], [2.514, 9.02, 5.453], [9.442, 9.755, 8.138], [0.141, 2.068, 9.243], [4.476, 9.098, 7.356], [3.473, 9.488, 10.272], [7.927, 3.803, 6.39], [1.982, 10.318, 12.176], [8.487, 1.21, 6.587], [10.108, 4.572, 10.497], [1.076, 1.285, 10.301], [0.017, 8.71, 8.762], [0.301, 5.82, 11.232], [3.513, 2.834, 5.796], [1.524, 1.349, 11.858], [8.288, 2.645, 11.021], [0.571, 7.324, 5.352], [4.574, 1.642, 6.17], [4.758, 7.742, 8.19], [5.362, 3.873, 10.552], [9.056, 1.983, 9.71], [5.83, 0.185, 9.83], [6.93, 3.505, 10.782], [0.358, 5.767, 5.791], [0.549, 3.627, 9.536], [0.808, 9.138, 10.092], [5.62, 6.753, 7.253], [9.351, 6.058, 8.316], [2.561, 5.445, 10.226], [8.944, 5.032, 9.463], [4.083, 9.208, 5.776], [4.955, 5.017, 9.439], [1.867, 6.089, 11.524], [9.804, 0.37, 7.01], [9.664, 7.411, 9.109], [4.896, 7.964, 5.051], [0.142, 5.61, 7.412], [4.504, 1.344, 7.774], [8.141, 1.496, 12.147], [2.359, 5.176, 12.761], [0.369, 1.413, 7.714], [4.37, 0.25, 5.352], [3.3, 3.844, 12.743], [9.456, 5.36, 5.055], [2.19, 7.657, 11.737], [3.315, 7.041, 8.357], [2.098, 9.136, 11.061], [5.249, 8.948, 13.635], [8.207, 6.273, 7.202], [3.06, 4.377, 6.11], [7.349, 2.369, 6.799], [7.217, 8.048, 19.537], [10.726, 5.678, 24.923], [7.23, 8.485, 24.978], [8.964, 10.569, 20.866], [1.98, 9.636, 24.547], [10.728, 0.428, 24.924], [8.977, 4.385, 24.552], [9.325, 7.653, 15.518], [1.978, 8.166, 23.157], [1.977, 5.642, 22.965], [3.727, 5.678, 24.919], [9.165, 10.487, 16.896], [7.516, 2.474, 17.428], [3.728, 1.802, 23.449], [7.213, 7.788, 17.372], [8.98, 9.635, 24.552], [7.225, 3.235, 24.979], [7.227, 1.799, 23.454], [1.978, 4.386, 24.547], [8.976, 2.914, 23.165], [1.784, 4.111, 19.196], [3.729, 7.052, 23.449], [8.974, 5.373, 20.842], [5.486, 10.891, 22.966], [7.239, 6.79, 21.216], [3.729, 8.488, 24.974], [5.484, 5.642, 22.967], [5.478, 4.386, 24.549], [2.018, 1.574, 19.466], [3.669, 6.809, 21.209], [2.005, 10.625, 20.86], [8.979, 8.165, 23.163], [7.226, 9.492, 21.059], [9.122, 6.675, 19.309], [8.977, 5.639, 22.969], [3.754, 8.101, 19.54], [10.719, 8.098, 19.754], [3.733, 2.76, 19.591], [5.481, 8.166, 23.161], [10.726, 1.8, 23.452], [3.737, 9.5, 21.053], [10.745, 4.278, 21.172], [10.67, 2.456, 17.615], [7.202, 4.256, 21.091], [8.977, 10.89, 22.969], [7.226, 2.779, 19.676], [7.228, 5.676, 24.926], [10.666, 1.511, 21.305], [5.447, 6.714, 19.289], [1.938, 9.216, 19.332], [1.976, 10.891, 22.965], [10.771, 2.8, 19.746], [10.731, 8.487, 24.975], [5.474, 10.619, 20.834], [5.482, 9.636, 24.55], [1.976, 2.915, 23.158], [1.96, 5.435, 20.812], [5.456, 1.551, 19.406], [7.299, 1.523, 21.275], [10.769, 6.811, 21.321], [7.23, 7.049, 23.453], [5.479, 2.916, 23.159], [10.727, 7.051, 23.45], [7.229, 10.926, 24.928], [3.73, 0.428, 24.917], [7.183, 5.973, 15.255], [3.726, 3.238, 24.973], [5.485, 9.211, 19.307], [5.48, 5.419, 20.804], [3.747, 1.522, 21.316], [10.728, 3.237, 24.976], [10.726, 9.508, 21.191], [9.446, 10.092, 13.979], [3.709, 4.273, 20.934], [8.984, 1.393, 19.243], [2.362, 1.358, 15.67], [4.739, 10.422, 14.146], [9.205, 1.217, 13.731], [9.011, 9.175, 19.333], [6.111, 10.368, 16.725], [3.686, 3.503, 14.246], [4.142, 7.89, 14.202], [3.578, 3.178, 17.534], [5.155, 2.366, 15.848], [5.827, 0.822, 15.37], [1.49, 3.987, 15.825], [6.677, 8.667, 14.356], [2.892, 2.95, 15.876], [9.133, 1.646, 17.215], [11.081, 5.379, 17.477], [9.458, 2.132, 15.269], [1.68, 7.062, 15.802], [5.587, 4.02, 19.202], [3.385, 7.233, 15.827], [5.934, 4.476, 16.934], [7.64, 7.594, 15.66], [9.004, 3.919, 19.358], [7.316, 1.158, 14.489], [1.83, 6.717, 19.182], [3.982, 5.617, 16.082]]}, "run_times": ["melt and quench of 2 cells with the learned potential PET-MAD, 64 runs (172 atoms): 2,298 to 9,386 s each on 4 vCPUs (AMD EPYC, Intel Xeon).", "r²SCAN relaxation, 128 runs (172 atoms): 112 to 1,208 s each on 16 vCPUs (AMD EPYC, Intel Xeon).", "HSE06 single point, 4 runs (172 atoms): 526 to 946 s each on 16 vCPUs (AMD EPYC, Intel Xeon)."]}